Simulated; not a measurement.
{"formula": "Rb2Ge2S5", "space_group": "C2/c", "property": "effective masses", "method": {"name": "r²SCAN+rVV10 without spin–orbit coupling or phonons, as the bare bands' conductivity masses, averaged over each edge's carriers at 300 K", "program": "The DFT code and BoltzTraP2 26.3.1", "known_error": "We have no test on bands as narrow as its holes', whose masses depend strongly on the functional, and whose real carriers often hop as small polarons, while in our tests the electrons' masses of 12 semiconductors were 8% off HSE06's."}, "notes": ["A carrier's mass is the harmonic mean over directions.", "The distance to the next band is the least at one k-point, among the states within 0.1 eV of the edge.", "A density-of-states mass gives the effective density of states at 300 K, and can lie under the conductivity mass where a band isn't parabolic.", "Coordinates of k are in the reciprocal axes of the conventional cell.", "The remaining notes are on the crystal's structure and ground state.", "The gap in r²SCAN+rVV10 is typically 20 to 30% too narrow, by our tests."], "structure": {"cell": {"a": 15.315, "b": 15.375, "c": 9.082, "beta": 106.94}, "sites": [["Rb", "8f", 0.1345, 0.0716, 0.1314], ["Rb", "8f", 0.1555, 0.3646, 0.3801], ["Ge", "8f", 0.0673, 0.2035, 0.6177], ["Ge", "8f", 0.1074, 0.3733, 0.9065], ["S", "4e", 0, 0.542, 0.25], ["S", "4e", 0, 0.8847, 0.25], ["S", "8f", 0.0422, 0.2847, 0.0414], ["S", "8f", 0.1201, 0.1261, 0.4703], ["S", "8f", 0.1753, 0.2876, 0.7691], ["S", "8f", 0.2092, 0.4483, 0.0632]], "relaxed_in": "r²SCAN+rVV10", "starting_structure": "a calculated one from the Materials Project"}, "values": {"electron_mass_mₑ": 0.91, "electron_masses_by_direction_mₑ": {"at 5° from a": 0.71, "along b": 0.75, "at 5° from the normal to the ab plane": 1.8}, "electron_density_of_states_mass_mₑ": 0.81, "effective_density_of_conduction_states_at_300_K_per_cm3": 1.8e+19, "conduction_bottom_at": "Γ", "distance_to_the_next_conduction_band_eV": 0.01, "hole_mass_mₑ": 3.5, "hole_masses_by_direction_mₑ": {"at 8° from a": 2.4, "along b": 3.0, "at 8° from the normal to the ab plane": 9.0}, "hole_density_of_states_mass_mₑ": 6.1, "effective_density_of_valence_states_at_300_K_per_cm3": 3.7e+20, "valence_top_at": "near k = (0.07, 0, −0.46)", "distance_to_the_next_valence_band_eV": 0.0}, "ground_state": {"method": "r²SCAN+rVV10", "program": "dft", "energy_above_hull_meV_per_atom": 0, "magnetic_order": "none"}, "notes_on_the_results": {"notes": ["The valence band comes within 0.02 eV of its top at Γ too."]}, "run_times": {"this_property": ["r²SCAN+rVV10 single point with band energies, 6 runs (36 atoms, 12 k-points): from 12 s (bands at 1 k-point) to 2.1 min (bands at 320 k-points) on 16 vCPUs (AMD EPYC), summing to 7.5 min.", "BoltzTraP2, band interpolation and Boltzmann transport (36 atoms, 17 bands, 394 irreducible k-points): 4 s on 4 vCPUs (AMD EPYC).", "Together these used 2.0 vCPU-hours."]}}